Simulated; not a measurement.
{"formula": "Cs2AgAuCl6", "space_group": "I4/mmm", "property": "vacancy", "of": {"defect": "Cl vacancy", "site": ["Cl", "8h", 0.2698, 0.2698, 0], "charge": 0}, "method": {"name": "r²SCAN+rVV10 supercell, relaxed in a fixed cell", "program": "dft", "known_error": "In 25 pure metals the vacancy's energy was 0.3 eV from the measured one on average and up to 1.1 eV off, and five vacancies other than O's in compounds with a gap were 0.2 to 1.1 eV too low; no alloy or metallic compound was checked, and of magnetic compounds only two oxides, whose O vacancies were 0.3 and 0.9 eV too high."}, "notes": ["It is in a supercell of 60 atoms that repeats every 12.6 Å.", "In the compound the chemical potential of Cl is at most its element's, and wherever it is lower, the vacancy costs less by as much.", "Only the neutral defect was calculated, though in a crystal with a gap a charged one may cost less.", "An element's sites are numbered in the order in which the structure lists them.", "The values leave out spin–orbit coupling.", "The remaining notes are on the crystal's structure and ground state.", "r²SCAN+rVV10 puts Cu's and Ag's filled d levels too high, so such a compound's gap is typically 1 to 2 eV too narrow, and can close."], "caution": "The crystal's structure or ground state is in some doubt; see the notes after the results.", "values": {"formation_energy_with_its_atom_put_in_its_element_eV": 1.92, "the_same_with_no_atom_moved_eV": 2.18, "element_as": "Cl₂ molecules", "change_of_net_moment_muB": 1.0}, "structure": {"cell": {"a": 7.199, "c": 10.977}, "sites": [["Cs", "4d", 0, 0.5, 0.25], ["Ag", "2a", 0, 0, 0], ["Au", "2b", 0, 0, 0.5], ["Cl", "4e", 0, 0, 0.2188], ["Cl", "8h", 0.2698, 0.2698, 0]], "relaxed_in": "r²SCAN+rVV10", "starting_structure": "a measured one from the Crystallography Open Database"}, "ground_state": {"method": "r²SCAN+rVV10", "program": "dft", "energy_above_hull_meV_per_atom": 0, "magnetic_order": "none"}, "notes_on_the_results": {"notes": ["Of the sites that DFT relaxed, the cheapest is Cl2.", "Relaxing moves the nearest atoms: 1 Au by 0.11 Å inwards; 1 Ag by 0.06 Å inwards.", "The crystal's gap in r²SCAN+rVV10 is 0.48 eV, and the vacancy leaves 1.0 empty states in it, about 0.3 eV above the valence band. Its filled levels lie in the valence band or near it, so any electrons that it frees lie that low, which doesn't rule out a deep donor.", "A learned potential (PET-OMat) gave DFT its first guesses, and found no other low minimum by pushing the atoms around this vacancy. Also relaxed: Cl1, 0.09 eV higher (its largest move is Cl's 0.25 Å and its highest filled level lies about 0.4 eV above the valence band).", "The remaining notes are on the crystal's structure and ground state.", "Its volume ends 5% smaller than in the measured structure from which it began, which is beyond the usual error.", "Learned potentials relaxed some other structures of this formula and put them higher, and DFT didn't calculate them, so one may still be lower."]}, "run_times": {"this_property": ["The learned potential PET-OMat, relaxations of a supercell with a vacancy (59 atoms, 2 defect positions): 66 s on 16 vCPUs (AMD EPYC).", "r²SCAN+rVV10 relaxation in a fixed cell, 4 runs (8 k-points): from 43 s (59 atoms, 5 steps) to 79 s (59 atoms, spin-polarised, 4 steps) on 16 vCPUs (AMD EPYC), summing to 3.6 min.", "r²SCAN+rVV10 single point, 8 runs (59 atoms): from 26 s (8 k-points) to 2.5 min (3×3×3 k-mesh, spin-polarised) on 16 vCPUs (AMD EPYC), summing to 9.8 min.", "r²SCAN+rVV10 single point, 2 runs (10 atoms): 14 s (48 k-points) and 31 s (162 k-points) on 4 vCPUs (AMD EPYC).", "Together these used 3.9 vCPU-hours.", "Its runs, timed or not, include those on the perfect crystal, but not any shared ones behind its element's energy."]}}